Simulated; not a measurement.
{"property": "binding energies and charge levels of a defect pair", "host": "monoclinic ZrO₂", "formula": "ZrO2", "space_group": "P2_1/c", "defect": "Ca on a site of Zr next to Si on a site of Zr", "symbol": "Ca_Zr–Si_Zr", "method": "The defects' values and the gaps are calculated by DFT, and not measured. The main ones are the hybrid HSE06's, with PBE0's and r²SCAN's beside them where those were obtained. The program is the DFT code, a plane-wave PAW code, at 420 eV, with one mean-value k-point in each supercell. In every functional the cell is held at r²SCAN's lattice, and the host's sites and the distances between them are r²SCAN's. At each charge r²SCAN relaxed many starts in the small cell (sites, bonds made or broken, spins and random moves), and the best of those in the main cell. HSE06 then relaxed the best few at the charges that might be stable, with further starts where a carrier might settle on one atom. PBE0, whose gap is wider, relaxed HSE06's lowest states again. Charged cells have Kumagai and Oba's correction (Phys. Rev. B 89, 195205), by our own code, with the static permittivity. Band edges are the perfect crystal's in the same functional, a hybrid's from a coarse mesh plus r²SCAN's change to a fine one, and they aren't shifted to the measured gap. As a check of the size, r²SCAN's lowest structures were relaxed again in the large cell. There is no spin–orbit coupling, dispersion term or vibrational energy. Each run's spin is collinear and fixed. Open shells with no net spin were tried only on dangling bonds in a covalent crystal, or where some moments had turned over by themselves. Holes on separate anions were mostly tried only with parallel spins, so their net spin is undecided.", "known_error": "Against 60 measured levels of pairs, most of them in Si and none a deep one in an oxide, this method's HSE06 missed by 0.09 eV on average and by at most 0.42, so close levels or spins may be in the wrong order, and 14 of the 60 came out metastable or at or beyond a band's edge. Against 18 measured binding energies HSE06 missed by 0.21 eV on average and by at most 0.74, nearly always binding too strongly. Other functionals' values weren't checked against measurements. Levels in wide-gap oxides and nitrides are probably less sure, since they move with the share of exact exchange. The large cell moved about 95% of r²SCAN's levels and bindings by 0.09 eV or less, though it tends to move a layered host's further. Searching 61 defects again, with three times the random moves, found a lower state in HSE06 for 5 of them, by 0.2 to 0.5 eV, and at 7 of 183 stable charges.", "definitions": "The two parts are nearest neighbours of their kinds of site, and an interstitial lies beside its partner or on an atom beside it. A binding energy is the separate parts' energy less the pair's, so it's positive where they attract. At a fixed charge the parts share it in the cheapest way that their counted states allow, which may leave a hole (h⁺) or an electron (e⁻) to the crystal. At a given Fermi level each has its own stable charge, and electrons come and go at that level. A neutral defect is the lowest of its neutral state and its charged ones with their carriers given to the crystal, at the band's edge or self-trapped. Each charge has the lowest sites, shape and spin that were found for it, so a level may join states on unlike sites. Levels are thermodynamic. Stable charges, structures and unlabelled values are HSE06's. A level at or just beyond an edge is of a localised state, and may lie inside the real gap, above all where HSE06's is too narrow. Another functional's values are for the same charges, from its own valence band, and may lie outside its own gap. They're left out where no such state was obtained in it, or its lowest isn't counted. A state isn't counted if a carrier has over 30% of its weight spread on the far half of the atoms, so shallow, hydrogen-like levels are missing, and such a donor or acceptor shows as charged across the gap. Nor is one in which the host breaks down at an extreme charge, by joining its anions with more holes than the parts bring or by further atoms leaving their sites, though most that have a milder charge's shape do count, as do most pairs with v_O at +2. Such states weren't searched in full. A state's energy is its cell's less the perfect cell's, with its electrons exchanged at the valence band's top and no reservoir for its atoms. Its nearest atoms are in Å from its middle. An atom's moment is the spin in its share of the cell, which can be a neighbour's dangling bond's. A small v is a vacancy.", "notes_with_values_in_HSE06_unless_they_name_another_method": ["Some of these results are doubtful; see the notes after them."], "band_gap_eV": {"HSE06": 5.21, "PBE0": 5.97, "r2SCAN": 4.16}, "binding_energies": {"at_fixed_charge": [{"reaction": "Ca_Zr(0) + Si_Zr(0) → Ca_Zr–Si_Zr(0)", "binding_eV": {"HSE06": 1.19, "PBE0": 1.21, "r2SCAN": 1.26, "r2SCAN_in_the_large_cell": 1.22}}, {"reaction": "Ca_Zr(-2) + Si_Zr(0) → Ca_Zr–Si_Zr(-2)", "binding_eV": {"HSE06": 0.58, "PBE0": 0.6, "r2SCAN": 0.63, "r2SCAN_in_the_large_cell": 0.61}}, {"reaction": "Ca_Zr(-2) + Si_Zr(-1) → Ca_Zr–Si_Zr(-3)", "binding_eV": {"HSE06": 0.18, "PBE0": 0.19, "r2SCAN": 0.19, "r2SCAN_in_the_large_cell": 0.18}}], "by_fermi_level_in_HSE06": [{"fermi_level": "the host's own trapped hole's", "reaction": "Ca_Zr(0) + Si_Zr(+1) + e⁻ → Ca_Zr–Si_Zr(0)", "doubt": "Undecided, since in HSE06 it would move by -0.5 eV with the rearranged states that aren't counted.", "binding_eV": {"HSE06": 0.61}}, {"fermi_level": "mid-gap", "reaction": "Ca_Zr(-2) + Si_Zr(0) → Ca_Zr–Si_Zr(-2)", "binding_eV": {"HSE06": 0.58}}, {"fermi_level": "the conduction band's bottom", "reaction": "Ca_Zr(-2) + Si_Zr(-2) → Ca_Zr–Si_Zr(-3) + e⁻", "binding_eV": {"HSE06": -0.19}}], "between_neutral_defects_in_HSE06": {"binding_eV": {"HSE06": 1.19}, "with_their_carriers_in_the_crystal": []}}, "stable_charges_in_HSE06": [0, -2, -3], "charge_transition_levels": [{"transition": "(0/-2)", "above_valence_band_eV": {"HSE06": 1.56, "PBE0": 1.94, "r2SCAN": 0.8, "r2SCAN_in_the_large_cell": 0.81}, "below_conduction_band_in_HSE06_eV": 3.65}, {"transition": "(-2/-3)", "above_valence_band_eV": {"HSE06": 5.14, "PBE0": 5.53, "r2SCAN": 4.38, "r2SCAN_in_the_large_cell": 4.4}, "below_conduction_band_in_HSE06_eV": 0.07}], "levels_of_metastable_charges_between": [{"transition": "(0/-1)", "above_valence_band_eV": {"HSE06": 1.88, "r2SCAN": 0.97}, "below_conduction_band_in_HSE06_eV": 3.33}, {"transition": "(-1/-2)", "above_valence_band_eV": {"HSE06": 1.25, "r2SCAN": 0.64}, "below_conduction_band_in_HSE06_eV": 3.96}], "parts_alone": {"Ca_Zr": {"stable_charges_in_HSE06": [0, -2], "charge_transition_levels": [{"transition": "(0/-2)", "above_valence_band_eV": {"HSE06": 1.26, "PBE0": 1.64, "r2SCAN": 0.49, "r2SCAN_in_the_large_cell": 0.5}, "below_conduction_band_in_HSE06_eV": 3.95}], "levels_of_metastable_charges_between": [{"transition": "(0/-1)", "above_valence_band_eV": {"HSE06": 1.67, "PBE0": 2.05, "r2SCAN": 0.75, "r2SCAN_in_the_large_cell": 0.77}, "below_conduction_band_in_HSE06_eV": 3.54}, {"transition": "(-1/-2)", "above_valence_band_eV": {"HSE06": 0.85, "PBE0": 1.23, "r2SCAN": 0.23, "r2SCAN_in_the_large_cell": 0.24}, "below_conduction_band_in_HSE06_eV": 4.36}]}, "Si_Zr": {"stable_charges_in_HSE06": [1, 0, -1, -2], "charge_transition_levels": [{"transition": "(+1/0)", "above_valence_band_eV": {"HSE06": 0.76, "PBE0": 1.15, "r2SCAN": 0.15, "r2SCAN_in_the_large_cell": 0.14}, "below_conduction_band_in_HSE06_eV": 4.45}, {"transition": "(0/-1)", "above_valence_band_eV": {"HSE06": 4.74, "PBE0": 5.12, "r2SCAN": 3.94, "r2SCAN_in_the_large_cell": 3.98}, "below_conduction_band_in_HSE06_eV": 0.47}, {"transition": "(-1/-2)", "above_valence_band_eV": {"HSE06": 4.83, "PBE0": 5.23, "r2SCAN": 4.2, "r2SCAN_in_the_large_cell": 4.2}, "below_conduction_band_in_HSE06_eV": 0.38}]}}, "states": [{"method": "HSE06", "charge": 0, "stable_for_fermi_levels_eV": [0.0, 1.56], "net_spin_μB": 0, "structure": "One O lies between the sites, with 1 O at 1.44 Å, 1 Si at 1.81 Å and 2 Zr at 2.41 to 2.88 Å. One Ca lies on a 7-fold site of Zr, with 6 O at 2.20 to 2.37 Å. One Si lies 0.57 Å from a 7-fold site of Zr, with 5 O at 1.65 to 1.81 Å. A 3-fold site of O is empty, 1.23 Å from the O, 2.05 Å from the Ca and 2.49 Å from the Si.", "energy_eV": {"HSE06": 5928.039}, "of_which_Kumagai_Oba_correction_eV": 0, "nearest_atoms": ["O -1.00 0.14 -0.35", "Ca 1.86 -1.42 0.00", "Si -0.97 1.65 0.64", "O -2.14 0.02 -1.22", "O 0.56 2.29 0.64", "O -2.04 2.59 1.60", "O -0.44 0.60 2.00", "O -1.70 2.49 -0.79", "O 0.59 -3.06 0.76", "O 2.55 0.14 1.47", "O 1.00 -2.14 -1.98", "Zr -0.64 -1.14 -2.36", "O 3.49 -2.65 -1.09", "O 3.02 0.19 -1.28", "O 3.04 -2.57 1.70", "O -2.89 -0.10 1.54", "O 0.53 0.46 -2.89", "Zr -3.33 -1.50 0.07", "O -1.73 -2.58 -1.00"], "next_state_found": {"method": "HSE06", "higher_by_eV": {"HSE06": 0.03}, "net_spin_μB": 0, "structure": "One Ca lies on a 7-fold site of Zr, with 7 O at 2.22 to 2.41 Å. One O lies between the sites, with 1 O at 1.44 Å, 2 Zr at 2.29 to 2.33 Å and 1 Ca at 2.30 Å. One Si lies on a 7-fold site of Zr, with 4 O at 1.64 to 1.70 Å. A 3-fold site of O is empty, 2.10 Å from the Ca, 1.55 Å from the O and 2.28 Å from the Si. Of the host's other atoms, these have drawn apart: O–Zr from 2.05 to 3.02 Å."}}, {"method": "HSE06", "charge": -1, "stable_for_fermi_levels_eV": null, "net_spin_μB": 1, "structure": "One Si lies 0.55 Å from a 7-fold site of Zr, with 4 O at 1.62 to 1.69 Å. One Ca lies on a 7-fold site of Zr, with 7 O at 2.19 to 2.61 Å. Those two atoms are 3.10 Å apart. Its largest moments, in μB, are 0.66 on O and 0.31 on O.", "energy_eV": {"HSE06": 5929.915}, "of_which_Kumagai_Oba_correction_eV": 0.265}, {"method": "HSE06", "charge": -2, "stable_for_fermi_levels_eV": [1.56, 5.14], "net_spin_μB": 0, "structure": "One Si lies 0.57 Å from a 7-fold site of Zr, with 4 O at 1.62 to 1.70 Å. One Ca lies on a 7-fold site of Zr, with 7 O at 2.20 to 2.43 Å. Those two atoms are 3.01 Å apart.", "energy_eV": {"HSE06": 5931.163}, "of_which_Kumagai_Oba_correction_eV": 0.687, "nearest_atoms": ["Si 0.93 0.14 1.17", "Ca -0.93 -0.14 -1.17", "O -0.31 -0.88 0.93", "O 0.31 1.50 1.91", "O 1.08 0.78 -0.36", "O 2.01 -0.78 2.11", "O 0.27 -1.82 -1.96", "O -1.78 1.39 -2.63", "O -2.17 1.43 0.13", "O -2.67 -1.41 -0.07", "O -2.20 -1.32 -2.88", "O 2.78 1.53 2.89", "O 2.78 -1.50 -0.31"], "next_state_found": {"method": "HSE06", "higher_by_eV": {"HSE06": 0.14}, "net_spin_μB": 0, "structure": "One Ca lies on a 7-fold site of Zr, with 7 O at 2.23 to 2.46 Å. One Si lies 0.51 Å from a 7-fold site of Zr, with 4 O at 1.62 to 1.73 Å. Those two atoms are 3.55 Å apart."}}, {"method": "HSE06", "charge": -3, "stable_for_fermi_levels_eV": [5.14, 5.21], "net_spin_μB": 1, "structure": "One Ca lies on a 7-fold site of Zr, with 7 O at 2.21 to 2.41 Å. One Si lies 0.67 Å from a 7-fold site of Zr, with 3 O at 1.64 to 1.67 Å. Those two atoms are 2.92 Å apart. Its largest moments, in μB, are 0.60 on Si.", "energy_eV": {"HSE06": 5936.304}, "of_which_Kumagai_Oba_correction_eV": 1.228, "nearest_atoms": ["Ca 0.95 -0.29 1.07", "Si -0.95 0.29 -1.07", "O 0.20 -0.88 -1.06", "O -0.89 0.90 0.47", "O -0.33 1.56 -1.96", "O -0.33 -1.95 1.77", "O 1.68 1.25 2.52", "O 2.58 -1.53 -0.08", "O 2.12 -1.46 2.74", "O 2.12 1.34 -0.26", "O -2.33 -1.49 -2.76", "O -3.40 1.38 -0.06", "O -2.81 1.29 -3.00", "O -2.82 -1.58 0.09"], "next_state_found": {"method": "HSE06", "higher_by_eV": {"HSE06": 0.08}, "net_spin_μB": 1, "structure": "One Ca lies on a 7-fold site of Zr, with 7 O at 2.20 to 2.44 Å. One Si lies 0.69 Å from a 7-fold site of Zr, with 3 O at 1.63 to 1.69 Å. Those two atoms are 3.76 Å apart. Its largest moments, in μB, are 0.60 on Si."}}, {"method": "HSE06", "charge": -4, "stable_for_fermi_levels_eV": null, "net_spin_μB": 0, "structure": "One Ca lies on a 7-fold site of Zr, with 7 O at 2.20 to 2.46 Å. One Si lies 0.57 Å from a 7-fold site of Zr, with 3 O at 1.70 to 1.83 Å. Those two atoms are 3.72 Å apart.", "energy_eV": {"HSE06": 5941.567}, "of_which_Kumagai_Oba_correction_eV": 1.933}], "search": {"charges_tried": [-6, -5, -4, -3, -2, -1, 0, 1], "r2SCAN_relaxations_in_the_small_cell": 404, "r2SCAN_relaxations_in_the_main_cell": 43, "HSE06_relaxations": 39}, "host_crystal": {"lattice": "relaxed in r²SCAN", "primitive_cell_Å": ["5.1540 0.0000 -0.0098", "0.0000 5.2256 0.0000", "-0.8618 0.0000 5.2606"], "atoms_Å": ["Zr 0.9036 0.2201 1.5249", "Zr 3.3885 5.0055 3.7259", "Zr 3.8195 2.8328 1.0956", "Zr 0.4727 2.3927 4.1552", "O -0.1904 3.8812 2.7459", "O 4.4826 1.3444 2.5049", "O 4.0516 1.2684 5.1352", "O 0.2405 3.9572 0.1156", "O 1.6574 0.8734 3.4432", "O 2.6348 4.3522 1.8076", "O 2.2039 3.4861 4.4379", "O 2.0883 1.7394 0.8129"], "static_permittivity_in_r2SCAN_xx_yy_zz": [22.5, 21.0, 16.8], "supercells": {"small": {"atoms": 72, "nearest_image_Å": 9.6}, "main": {"atoms": 144, "nearest_image_Å": 12.5, "matrix": [[-1, -2, -1], [1, -2, 1], [-2, 1, 1]], "k_point": [0.23, -0.23, 0.208]}, "large": {"atoms": 288, "nearest_image_Å": 16}}}, "notes_on_the_results": {"notes_with_values_in_HSE06_unless_they_name_another_method": ["Ca_Zr–Si_Zr(0) has more of the host's atoms off their sites than at -2, so its further carriers may be held by the rearranged host as much as by the defect.", "Ca_Zr–Si_Zr(-3) has more electrons than such parts usually hold, near the conduction band, so some may be the host's own.", "Ca_Zr–Si_Zr(+1) has a state in which atoms of the host have joined or left their sites to take the further holes, which isn't counted. It would lie under the less positive charges for a Fermi level below 0.97 eV.", "Ca_Zr(0) has more of the host's atoms off their sites than at -2, so its further carriers may be held by the rearranged host as much as by the defect.", "Ca_Zr(+1) has a state in which atoms of the host have joined or left their sites to take the further holes, which isn't counted. It would lie under the less positive charges for a Fermi level below 0.85 eV.", "Ca_Zr(+2) has a state in which atoms of the host have joined or left their sites to take the further holes, which isn't counted. It would lie under the less positive charges for a Fermi level below 0.83 eV.", "Si_Zr(-2) has more electrons than such parts usually hold, near the conduction band, so some may be the host's own.", "In HSE06 the host traps a hole by itself, 0.17 eV from the band's edge, so a further one that a defect holds no more than 0.05 eV deeper isn't counted."]}, "run_times": ["search of many r²SCAN relaxations, four at a time, in the small cell, 11 runs (72 atoms): 391 to 1,576 s each on 16 vCPUs (AMD EPYC).", "r²SCAN relaxation, in the main cell, 45 runs: 39 to 380 s each on 8 vCPUs (AMD EPYC, Intel Xeon).", "HSE06 band edges, in the primitive cell (12 atoms): 15 s on 32 vCPUs (AMD EPYC).", "r²SCAN band edges, in the primitive cell, 2 runs (12 atoms): 4 to 33 s each on 32 vCPUs (AMD EPYC).", "HSE06 relaxation, in the main cell, 40 runs: 6 to 24 s each on one H100.", "r²SCAN relaxation, in the large cell, 5 runs: 4 to 8 s each on one H100.", "PBE0 relaxation, in the main cell, 5 runs: 5 to 9 s each on one H100.", "PBE0 band edges, in the primitive cell (12 atoms): 13 s on 32 vCPUs (AMD EPYC)."]}